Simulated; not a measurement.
{"formula": "Na2BaP2O7", "space_group": "R32", "property": "spin–orbit splittings at the band edges", "method": {"name": "r²SCAN with spin–orbit coupling", "program": "dft", "known_error": "In our tests on 11 semiconductors with no atom heavier than tellurium, r²SCAN's split-off energies were typically 5% under the measured ones (in Carrier and Wei, arXiv:cond-mat/0403409), while its gaps are usually too narrow, and its spin splittings have had only one test against measurement (Sakano et al., arXiv:1205.3005)."}, "notes": ["The bands, and so the gap, were made self-consistent with spin–orbit coupling, with no atom moved.", "Coordinates of k are in the reciprocal axes of the conventional cell.", "The remaining notes are on the crystal's structure and ground state.", "The gap in r²SCAN is typically 20 to 30% too narrow, by our tests."], "values": {"r²SCAN_gap_without_the_coupling_eV": 4.69, "r²SCAN_gap_with_the_coupling_eV": 4.69, "valence_top_at": "near k = (0.47, 0.04, 0.51)", "conduction_bottom_at": "Γ", "valence_spin_splitting_meV": 3, "valence_spin_splitting_coefficient_α_eV_Å": "under 0.05", "conduction_spin_splitting_meV": 0, "conduction_spin_splitting_coefficient_α_eV_Å": "under 0.05"}, "structure": {"cell": {"a": 5.587, "c": 22.304}, "sites": [["Na", "6c", 0, 0, 0.2215], ["Ba", "3a", 0, 0, 0], ["P", "6c", 0, 0, 0.4281], ["O", "3b", 0, 0, 0.5], ["O", "18f", -0.0005, 0.2623, 0.5899]], "relaxed_in": "r²SCAN", "starting_structure": "a calculated one from the Alexandria database"}, "ground_state": {"method": "r²SCAN", "program": "dft", "energy_above_hull_meV_per_atom": 95, "magnetic_order": "none"}, "notes_on_the_results": {"notes": ["Without the coupling, neither edge is a threefold level that lies clear of the other bands, so no split-off energy is given.", "Spins at the valence edge: the band's two branches lie 3.4 meV apart. The edge lies 0.048 Å⁻¹ from the zone-boundary point k = (0.5, 0, 0.5), where time reversal makes them meet, and under 1 meV higher than the band there. Near that point they have no splitting that is linear in k, or one with a coefficient under 0.05 eV Å. The fit gives about 0.036, which is too small to be resolved here.", "Spins at the conduction edge: the band's two branches lie within 1 meV of each other. Near Γ they have no splitting that is linear in k, or one with a coefficient under 0.05 eV Å."]}, "run_times": {"this_property": ["r²SCAN+SOC single point with band energies (12 atoms, 49 k-points, with a search for the band edges over many further k-points): 32 s on 16 vCPUs (Intel Xeon)."]}}